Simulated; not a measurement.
{"formula": "La2CuZrO6", "space_group": "P2_1/m", "property": "orbital make-up of the electronic states", "method": {"name": "r²SCAN+U (U = 3 eV on Cu), with Löwdin's projections of the states", "program": "our DFT code", "known_error": "In our tests on eleven compounds of Cr to Ni, VASP's U, which acts on other orbitals than our DFT code's, gave the d states 1 to 9 points more of the valence edge, in one made the lowest empty state another band's, and moved the d states' centre up by up to 0.4 eV and the anion's p down by up to 0.6 in the five where those were compared, while another choice of orbitals often changes a share by 10 to 60% of itself."}, "notes": ["Our DFT code projects the states on free atoms' orbitals, made orthogonal by Löwdin's method, and our own script averages over energy, so counts and shares are approximate.", "A shell's centre is the mean energy of the middle 80% of its filled states, over all its element's atoms, and its marks are the means around their 10% and 90% points. Its count includes its share of the bonds, so a formally empty shell has one too.", "What a shell has below the lowest energy that is counted, as in the 2s bands of N, O and F, is left out, so its count can be short.", "Energies are from the valence-band top, and states are counted down to −12 eV. A shell may have gaps between its marks, so its centre is a mean and needn't be a level. Weight in a distant band can pull a mark far out, and the centre too.", "The U lowers the filled states of the shell that it acts on and raises the empty ones, so these figures depend on its size.", "The shares of the highest filled and the lowest empty state are means over any states that are degenerate with them. Those within 0.3 eV can differ, since a flatter band nearby can outweigh that state.", "The rest of the states lies in shells that aren't named, such as most elements' outer s, or in no orbital, as between the atoms. Most metals' empty p shells aren't projected on, so their neighbours' counts and shares take in part of that weight.", "The d shell of La is wide enough to take in part of the neighbours' states, so its weight in the filled states can be too high.", "The f shell of La is empty in the free atom, so its count is mixed in from other states, and its weight in the filled states depends much on the projection.", "The remaining notes are on the crystal's structure and ground state.", "In our tests on ten oxides and oxychlorides of divalent Cu, the gap in r²SCAN with a U missed measured ones by 0.4 eV on average, and was from 1.0 too narrow to 0.4 too wide.", "r²SCAN+U can choose the wrong magnetic order, or give one to a crystal that really has none."], "caution": "The crystal's structure or ground state is in some doubt; see the notes after the results.", "values": {"filled_shells": {"La 5d": {"electrons_per_atom": 1.1, "centre_eV": -2.91, "lower_mark_eV": -4.5, "upper_mark_eV": -1.4}, "La 4f": {"electrons_per_atom": 0.2, "centre_eV": -1.97, "lower_mark_eV": -3.8, "upper_mark_eV": -0.9}, "Cu 3d": {"electrons_per_atom": 9.2, "centre_eV": -3.41, "lower_mark_eV": -5.1, "upper_mark_eV": -1.2}, "Zr 4d": {"electrons_per_atom": 1.7, "centre_eV": -3.49, "lower_mark_eV": -4.4, "upper_mark_eV": -1.9}, "O 2p": {"electrons_per_atom": 4.9, "centre_eV": -2.39, "lower_mark_eV": -4.3, "upper_mark_eV": -0.9}}, "shares_within_0.3_eV_of_the_valence_band_top_percent": {"O 2p": 65, "Cu 3d": 28, "La 5d": 1, "La 4f": 1, "Zr 4d": 1, "the rest": 4}, "shares_within_0.3_eV_of_the_conduction_band_bottom_percent": {"Cu 3d": 64, "O 2p": 26, "La 5d": 2, "La 4f": 1, "the rest": 7}, "shares_of_the_highest_filled_state_percent": {"O 2p": 63, "Cu 3d": 30, "La 4f": 1, "La 5d": 1, "the rest": 5}, "shares_of_the_lowest_empty_state_percent": {"Cu 3d": 66, "O 2p": 20, "La 5d": 1, "Zr 4d": 1, "La 4f": 1, "the rest": 11}}, "structure": {"cell": {"a": 7.847, "b": 7.853, "c": 8.632, "beta": 91.67}, "sites": [["La", "2e", 0.2087, 0.25, 0.2394], ["La", "2e", 0.229, 0.25, 0.8049], ["La", "2e", 0.719, 0.25, 0.2292], ["La", "2e", 0.7163, 0.25, 0.7916], ["Cu", "2a", 0, 0, 0], ["Cu", "2b", 0.5, 0, 0], ["Zr", "2c", 0, 0, 0.5], ["Zr", "2d", 0.5, 0, 0.5], ["O", "2e", 0.0826, 0.25, 0.5395], ["O", "2e", 0.4706, 0.25, 0.4133], ["O", "2e", 0.5298, 0.25, 0.0136], ["O", "2e", 0.9692, 0.25, 0.9657], ["O", "4f", 0.0523, 0.5565, 0.7314], ["O", "4f", 0.2486, 0.5533, 0.4289], ["O", "4f", 0.2508, 0.0328, 0.0428], ["O", "4f", 0.4381, 0.0539, 0.7274]], "relaxed_in": "r²SCAN+U (U = 3 eV on Cu)", "starting_structure": "a calculated one from the Materials Project"}, "ground_state": {"method": "r²SCAN+U", "program": "our DFT code", "energy_above_hull_meV_per_atom": 24, "magnetic_order": "antiferromagnetic"}, "notes_on_the_results": {"notes": ["The remaining notes are on the crystal's structure and ground state.", "The electrons with a U may settle in several states, and this is the lowest that a search found in this cell."]}, "run_times": {"this_property": ["Our DFT code, r²SCAN+U single point with density of states (40 atoms, 48 k-points, 7×7×7 k-mesh for the density of states, spin-polarised): 6.5 min on 16 vCPUs (AMD EPYC)."]}}